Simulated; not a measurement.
{"formula": "Na6TiBr8", "space_group": "R-3m", "property": "relaxed structure and formation energy", "method": {"name": "r²SCAN+U+rVV10 (U = 1.4 eV on Ti)", "program": "dft", "known_error": "On oxides and halides with a U in our tests, it missed measured formation enthalpies by 0.03 eV per atom and volumes by 2% on average. Its competing phases and elements may have used any of our builds. Put on one zero, their energies agreed within 0.13 meV per atom in nine of ten, but about one magnetic run in fifty ended in another state."}, "notes": ["A learned potential took the relaxation's first steps, and DFT finished it. No distortion of lower symmetry was looked for, except any that an order of spins or orbitals brings, so the crystal may be unstable against one.", "The hull is built from a list of measured and predicted phases of these elements, in the same method. Most of those were relaxed by a learned potential and then loosely by DFT, which in a few left the potential's cell as it was.", "The energies of the metals with a U, and of O₂, F₂ and Cl₂, each have a shift that is fitted to measured formation enthalpies.", "A label such as Na1 counts that element's sites, in the structure's order.", "The formation energy is relative to bcc Na, Ti's fitted energy and solid Br₂.", "Our list of phases has no other structure of this formula, so none was compared.", "In our tests on five chlorides and bromides, the gap in r²SCAN with a U was up to 1.5 eV too narrow.", "r²SCAN+U+rVV10 can choose the wrong magnetic order, or give one to a crystal that really has none.", "With a U, an order of the d orbitals can distort a crystal far more than it really does."], "caution": "Some of these results are doubtful; see the notes after them.", "structure": {"cell": {"a": 8.303, "c": 20.233}, "sites": [["Na", "9d", 0.5, 0, 0.5], ["Na", "9e", 0.5, 0, 0], ["Ti", "3a", 0, 0, 0], ["Br", "6c", 0, 0, 0.2499], ["Br", "18h", 0.1565, 0.8435, 0.078]], "relaxed_in": "r²SCAN+U+rVV10 (U = 1.4 eV on Ti)", "before_relaxation": {"source": "a calculated one, made by putting other elements into a structure from the Materials Project or the Crystallography Open Database and relaxing it with the learned potential PET-OMat", "space_group": "Fm-3m", "cell": {"a": 11.999}, "sites": [["Na", "24d", 0, 0.25, 0.25], ["Ti", "4a", 0, 0, 0], ["Br", "8c", 0.25, 0.25, 0.25], ["Br", "24e", 0.2287, 0, 0]]}}, "values": {"formation_energy_eV_per_atom": -1.727, "energy_above_hull_meV_per_atom": 6, "band_gap_eV": 2.29, "gap_is_direct": false, "least_direct_gap_eV": 2.4, "density_g_per_cm3": 3.4, "volume_Å3_per_atom": 26.85, "magnetic_order": "ferromagnetic", "kind_of_order_is_decided_in_this_method": false, "net_moment_μB_per_formula_unit": 2.0, "dimensions_of_bonding": 3, "is_polar": false, "nearest_neighbours_Å": {"Ti–Br": 2.75, "Na–Br": 2.93}, "neighbours": {"Na1": "6 Br (2 at 2.93 and 4 at 2.94 Å) [NaBr₆ octahedron, angles 83 to 97°]", "Na2": "6 Br at 2.93 Å [NaBr₆ octahedron, angles 83 to 97°]", "Ti": "6 Br at 2.75 Å [TiBr₆ octahedron]", "Br1": "6 Na at 2.93 Å", "Br2": "1 Ti at 2.75 Å and 4 Na (2 at 2.93 and 2 at 2.94 Å)"}, "lowest_mixture_of_other_formulas": [{"formula": "NaBr", "space_group": "Fm-3m", "share_of_atoms": 0.8, "formation_energy_eV_per_atom": -1.8, "structure_is_from": "the Materials Project"}, {"formula": "TiBr2", "space_group": "P-3m1", "share_of_atoms": 0.2, "formation_energy_eV_per_atom": -1.465, "structure_is_from": "the Materials Project"}], "energy_above_that_mixture_meV_per_atom": 6}, "notes_on_the_results": {"notes": ["Another state ties with parallel spins, which are shown by convention.", "The crystal's structure is within 0.1 Å of space group Fm-3m.", "The crystal's relaxation began in space group Fm-3m with 15 atoms in the primitive cell, and didn't keep that symmetry.", "Through its 6 Br, each Na shares edges with 8 Na and 2 Ti, and corners with 6 Na (Na–Br–Na 173 to 180°). Through its 6 Br, Ti shares edges with 12 Na.", "The magnetic order is undecided, since the lowest states are too close to rank with confidence. The spins lie 8.3 Å or more apart and hardly couple, so they would be paramagnetic at all but the lowest temperatures.", "The gap depends on the order: in r²SCAN+U+rVV10 and on the same k-points, another state, with opposed spins and no net moment, has a gap that is 0.08 eV wider.", "Occupations of the d shells' natural orbitals, out of 1 for each spin, with U = 1.4 eV on Ti: Ti, majority 0.99 × 2, 0.14 × 2, 0.04 and minority 0.12 × 2, 0.04, 0.03 × 2.", "The electrons with a U may settle in several states, and this is the lowest that a search found in this cell. The orbitals with a U have less symmetry than the starting structure, and the atoms were free to follow.", "The band gap is indirect, from the zone-boundary point k = (0, 0.5, 1) to Γ. Both edges of the gap belong to the majority spin. The least direct gap within one spin lies at the zone-boundary point k = (0, 0.5, 1). Here k is in the reciprocal axes of the conventional cell."]}, "run_times": {"relaxation_and_ground_state": ["The learned potential PET-MAD, first guess at the structure, which DFT may not use (15 atoms): 9 s on 4 vCPUs (AMD EPYC).", "r²SCAN+U+rVV10 single point, 2 runs (15 atoms): 23 s (3×3×3 k-mesh, spin-polarised) and 24 s (16 k-points, light settings) on 4 vCPUs.", "r²SCAN+U+rVV10 search for the lowest filling of the orbitals, 3 runs (15 atoms, spin-polarised, light settings): from 23 s (9 k-points) to 2.5 min (2×2×2 k-mesh) on 4 vCPUs (Intel Xeon), summing to 4.5 min.", "r²SCAN+U+rVV10 single point, 9 runs (15 atoms, spin-polarised): from 11 s (16 k-points, light settings) to 31 s (3×3×3 k-mesh) on 4 vCPUs (Intel Xeon), summing to 3.4 min.", "r²SCAN+U+rVV10 single point, 3 runs (30 atoms, spin-polarised, light settings): from 11 s to 15 s (both of those: 16 k-points) on 16 vCPUs (Intel Xeon), summing to 40 s.", "r²SCAN+U+rVV10 relaxation, 6 runs (spin-polarised): from 11 s (15 atoms, 3×3×3 k-mesh, 5 steps) to 53 s (30 atoms, 64 k-points, 2 steps) on 16 vCPUs (Intel Xeon), summing to 2.2 min.", "r²SCAN+U+rVV10 single point with band energies, 2 runs (15 atoms, 128 k-points, spin-polarised): 17 s (bands at 20 k-points) and 24 s (bands at 35 k-points) on 16 vCPUs (Intel Xeon).", "Together these used 93 vCPU-minutes."]}}